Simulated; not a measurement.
{"formula": "RbNa2PO4", "space_group": "I-42m", "property": "effective masses", "method": {"name": "r²SCAN without spin–orbit coupling or phonons, as the bare bands' conductivity masses, averaged over each edge's carriers at 300 K", "program": "The DFT code and BoltzTraP2 26.3.1", "known_error": "We have no test on bands as narrow as its holes', whose masses depend strongly on the functional, and whose real carriers often hop as small polarons, while in our tests the electrons' masses of 12 semiconductors were 8% off HSE06's."}, "notes": ["A carrier's mass is the harmonic mean over directions.", "The distance to the next band is the least at one k-point, among the states within 0.1 eV of the edge.", "Coordinates of k are in the reciprocal axes of the conventional cell.", "The remaining notes are on the crystal's structure and ground state.", "The gap in r²SCAN is typically 20 to 30% too narrow, by our tests."], "values": {"electron_mass_mₑ": 0.49, "electron_masses_by_direction_mₑ": {"in the ab plane": 0.47, "along c": 0.52}, "electron_density_of_states_mass_mₑ": 0.48, "effective_density_of_conduction_states_at_300_K_per_cm3": 8.4e+18, "conduction_bottom_at": "Γ", "distance_to_the_next_conduction_band_eV": 2.68, "hole_mass_mₑ": 6.9, "hole_masses_by_direction_mₑ": {"in the ab plane": 5.6, "along c": 13}, "hole_density_of_states_mass_mₑ": 14, "effective_density_of_valence_states_at_300_K_per_cm3": 1.3e+21, "valence_top_at": "zone-boundary point k = (0.5, 0.5, 0)", "distance_to_the_next_valence_band_eV": 0.0}, "structure": {"cell": {"a": 5.64, "c": 7.307}, "sites": [["Rb", "2a", 0, 0, 0], ["Na", "4d", 0, 0.5, 0.25], ["P", "2b", 0, 0, 0.5], ["O", "8i", 0.1594, 0.1594, 0.3782]], "relaxed_in": "r²SCAN", "starting_structure": "a calculated one, made by putting other elements into a structure from the Materials Project or the Crystallography Open Database and relaxing it with the learned potential PET-OMat"}, "ground_state": {"method": "r²SCAN", "program": "dft", "energy_above_hull_meV_per_atom": 2, "magnetic_order": "none"}, "run_times": {"this_property": ["r²SCAN single point with band energies, 3 runs (8 atoms, 72 k-points): from 7 s (bands at 8 k-points) to 18 s (bands at 177 k-points) on 4 vCPUs (AMD EPYC), summing to 34 s.", "r²SCAN single point with band energies, 3 runs (8 atoms, 72 k-points): from 5 s (bands at 320 k-points) to 9 s (bands at 263 k-points) on 16 vCPUs (AMD EPYC), summing to 21 s.", "BoltzTraP2, band interpolation and Boltzmann transport (8 atoms, 4 bands, 458 irreducible k-points): 22 s on 4 vCPUs (AMD EPYC).", "Together these used 9.3 vCPU-minutes."]}}